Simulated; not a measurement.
{"property": "adsorption energy", "adsorbate": "GeH4", "adsorbate_name": "germane", "adsorbate_formula": "H4Ge", "surface": "bare monoclinic HfO₂(001)", "series": ["Adsorption of the hydrides of Ge, As, Se and Br on bare monoclinic HfO₂(001), changing the element", "Adsorption of the compounds MH4 on bare monoclinic HfO₂(001), changing the central atom M", "Adsorption of GeH4 on monoclinic HfO₂(001), changing how the surface is ended"], "definition": "The energy of the slab with one adsorbate, less those of the relaxed clean slab and the free adsorbate, so that a negative one means binding. It has no zero-point, thermal or spin–orbit term.", "method": "Plane-wave PAW DFT, with a dipole correction and Gaussian smearing of 0.01 eV, extrapolated to none. r²SCAN+rVV10 relaxed the slabs at a cutoff of 570 eV with the Γ point. rev-vdW-DF2, RPBE-D3, HSE06-D3 and ωB97M-V are self-consistent single points on those structures, at 510 eV (570 for ωB97M-V). D3 is the dftd3 library's, with zero damping for RPBE and Becke–Johnson damping for HSE06. The free adsorbate is in a box, at Γ. The DFT code's cutoffs are the middle of a smooth edge, and its single points have its search for lower electronic states. The slab's runs have no spin, and that with the adsorbate was tested for a magnetic state.", "slab": "The slab was cut from the bulk crystal, with 4 trilayers, of which the lowest is held. Its back is bare and relaxed. Its cell has 64 O and 32 Hf, and one adsorbate on one side, which is 0.95 per nm².", "search": "The learned potential PET-MAD with D3 proposed poses from 80 starts and 48 further moves, and a second search proposed other sites for a product. DFT took a few steps in 12 trials, and went on to relax 7. The search was for the whole molecule, and didn't look for its reactions, whose products may lie much lower. Starts were put in contact, so a barrier may lie between the gas and a structure here.", "known_errors": "Against 25 measured energies of small molecules on bare MgO, TiO₂ and ZnO, r²SCAN+rVV10 passed our check. It missed them by 0.12 eV on average (20% of their mean), always binding too strongly, and changes between like cases by 0.08 eV (23%). The other methods' errors in the energies were 9% in rev-vdW-DF2, 17% in RPBE-D3, 24% in HSE06-D3 and 19% in ωB97M-V. None of those adsorbates had Ge, so this case counts as unchecked. In 76 adsorptions of molecules on silicon and, less often, its oxide and nitride, mostly weak ones, the mean differences from our values corrected to CCSD(T) were 8% (0.05 eV) for r²SCAN+rVV10, 10% for rev-vdW-DF2, 12% for ωB97M-V, 15% for RPBE-D3 and 17% for HSE06-D3. In 70 random cases, two searches that were at least as thorough as this one differed by over 0.05 eV in five (by up to 1.2 eV, or about 50%), and in a sixth only one of them found a minimum with the molecule whole. So a lower structure is missed in a few per cent or more. In 25 cases, 1.3 to 2 times the area moved the energy by 0.02 eV on average (1%), and 0.19 at most. In 27 cases on nine crystalline faces, a slab half as thick again moved it by 0.01 eV on average (1%) and 0.08 at most, but on rutile TiO₂(110) the thickness moved it by up to 0.3 eV (12%).", "notes": ["The energies here count from a higher, metastable form."], "adsorption_energy_eV": {"r²SCAN+rVV10": -0.55, "rev-vdW-DF2": -0.43, "RPBE-D3": -0.39, "HSE06-D3": -0.6, "ωB97M-V": -0.57}, "agreement": "The 5 functionals agree on the sign. They span 0.21 eV, or 38% of r²SCAN+rVV10's value.", "lower_product_from_another_start": {"about": "So in r²SCAN+rVV10 the whole adsorbate is at best metastable. The barrier to this wasn't calculated and may be high, and other products may lie lower.", "binding": "It is split into GeH3 (bonded to the surface's O) and H (bonded to the surface's Hf). Within the adsorbate 1 Ge–H bond opened. Within the slab 1 Hf–O bond opened.", "energy_from_the_same_zero_eV": {"r²SCAN+rVV10": -1.04, "rev-vdW-DF2": -0.76, "RPBE-D3": -0.65, "HSE06-D3": -1.23, "ωB97M-V": -1.1}}, "log10_of_the_desorption_rate_per_s": {"about": "Only an estimate, which takes the binding energy for the barrier. Its prefactor of 1e15 per second is assumed, and could be off by two or three powers of ten. Each 0.1 eV of error in the energy is about another, and r²SCAN+rVV10 mostly binds too strongly, so the true rate is probably higher, and may lie outside the range. A reaction may come first.", "150 °C": {"r²SCAN+rVV10": 8, "range_over_the_functionals": [8, 10]}, "300 °C": {"r²SCAN+rVV10": 10, "range_over_the_functionals": [10, 12]}}, "in_r²SCAN+rVV10": {"geometry": {"about": "A bond here is a distance within 0.4 Å of the sum of two covalent radii, or 0.3 Å with H.", "binding": "1 of its H is bonded to 1 Hf of the surface.", "bonds_to_the_surface": {"adsorbate H (which had bonds to 1 Ge) to surface Hf (which had bonds to 5 O)": {"ang": [2.26], "bond_index_ICOBI": [0.11]}}, "height_of_its_lowest_Ge_over_the_outermost_O_ang": 2.23, "its_most_changed_bonds_free_and_adsorbed_ang": {"Ge–H": [[1.519, 1.559], [1.519, 1.509], [1.519, 1.518], [1.52, 1.52]]}, "largest_move_in_the_slab_but_for_H_ang": {"O": 0.07}, "shortest_distance_to_its_periodic_images_ang": 7.89}, "parts_of_the_energy_eV": {"straining_the_slab": 0.05, "straining_the_adsorbate": 0.05, "joining_the_two_in_those_shapes": -0.65}, "rVV10's_term_within_the_whole_eV": -0.21, "bader_charges_e": {"net_on_the_adsorbate's_atoms": 0.04, "at_its_closest_bonds_before_and_after": {"adsorbate H (which had bonds to 1 Ge)": [-0.33, -0.46], "surface Hf (which had bonds to 5 O)": [2.65, 2.65]}}, "dipole_of_the_free_adsorbate_debye": 0.0, "shift_of_the_vacuum_level_on_adsorption_eV": -0.55, "vibrations": {"about": "Harmonic and unscaled. The slab is fixed. Modes against the surface are rough, and those under 100 cm⁻¹ aren't listed.", "free_per_cm": [2177, 2176, 2176, 2163, 942, 941, 822, 820, 820], "adsorbed_per_cm": [2226, 2186, 2167, 2003, 1006, 887, 846, 803, 774, 380, 331, 195], "change_of_zero_point_energy_on_adsorption_eV": 0.06}, "other_relaxed_structures": [{"binding": "Its H is near enough to the surface's Hf for a long or partial bond.", "closest_bonds": ["adsorbate H (which had bonds to 1 Ge) to surface Hf (which had bonds to 5 O), 2.39 Å"], "energy_from_the_same_zero_eV": -0.37}], "structure": {"about": "In Å, from the slab's nearest atom, with z along the outward normal.", "cell_ang": [[10.179, 0.0, 0.0], [0.0, 10.368, 0.0], [0.0, 0.0, 27.0]], "adsorbate": ["Ge -0.38 -1.57 2.97", "H -1.61 -1.77 3.83", "H -0.97 -1.33 1.55", "H 0.53 -2.77 2.92", "H 0.36 -0.29 3.33"], "nearest_atoms_of_the_slab": ["Hf 0.00 0.00 0.00", "Hf -2.36 -2.62 -0.21", "O -0.79 -1.54 -1.13", "O -1.24 -3.96 0.88", "O -1.21 1.32 0.87", "O 1.60 -1.24 0.58", "O -3.58 -1.27 0.61", "Hf 0.02 -5.19 -0.03", "Hf 2.74 -2.63 -0.25", "O 1.27 -3.89 -0.78"]}}, "orbital_levels_from_the_vacuum_eV": {"about": "A thin slab's edges differ from a thick crystal's, and may be those of either face. An empty level within 1.2 eV of the vacuum is left out.", "r²SCAN+rVV10": {"clean_slab_over_the_whole_zone": {"highest_filled": -7.39, "lowest_empty": -3.16}, "free_adsorbate": {"highest_filled": -8.66}, "with_the_adsorbate_on_the_mesh": {"highest_filled": -6.86, "lowest_empty": -2.6, "shares_of_those_on_the_adsorbate": [0.0, 0.03]}}, "HSE06": {"clean_slab_over_the_whole_zone": {"highest_filled": -8.09, "lowest_empty": -2.76}, "free_adsorbate": {"highest_filled": -9.25}, "with_the_adsorbate_on_the_mesh": {"highest_filled": -7.56, "lowest_empty": -2.21, "shares_of_those_on_the_adsorbate": [0.0, 0.09]}}}, "runs_below": "They are those on the slab with its adsorbate, and any that ran out of memory. The references' had like inputs, and are left out with their warnings. The first steps were stopped after six on purpose, which the DFT code can call a failure.", "run_times": ["search for poses with the learned potential PET-MAD-S 1.6.0 and D3 (101 atoms): 802 s on 16 vCPUs (AMD EPYC).", "r²SCAN+rVV10 first steps from several poses in the DFT code, 4 runs (101 atoms): 150 to 296 s each on 8 vCPUs (AMD EPYC, Intel Xeon).", "r²SCAN+rVV10 relaxation, 7 runs (101 atoms): 30 to 476 s each on 8 vCPUs (AMD EPYC, Intel Xeon).", "relaxations with a learned potential, and not DFT (101 atoms): 27 s on one shared H100.", "r²SCAN+rVV10 forces at displaced structures, for vibrations, in the DFT code (101 atoms): 1,435 s on 8 vCPUs (Intel Xeon).", "r²SCAN+rVV10 single point, 3 runs (101 atoms): 194 to 290 s each on 8 vCPUs (AMD EPYC).", "rev-vdW-DF2 and RPBE single points, 2 runs (101 atoms): 53 to 60 s each on 8 vCPUs (AMD EPYC, Intel Xeon).", "HSE06 single point, 2 runs (101 atoms): 443 to 586 s each on 8 vCPUs (AMD EPYC).", "ωB97M-V single point, 2 runs (101 atoms): 1,803 to 1,895 s each on 8 vCPUs (AMD EPYC)."]}